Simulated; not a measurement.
{"formula": "Sr2Au3ZnAl4", "space_group": "P-4m2", "property": "Mössbauer parameters", "of": {"nucleus": "197Au"}, "method": {"name": "r²SCAN", "program": "dft", "known_error": "Those of linear gold(I) were 11 to 38% too small, and those of square-planar gold(III) up to 1.9 mm/s off, most of all where the measured one is near zero."}, "notes": ["Spin–orbit coupling is left out, which can move the gradients at and beside Au. In our tests it moved some heavy elements' by next to nothing, and Bi's in Bi₂Se₃ by over half.", "The line was fitted to shifts from −1.47 to +2.45 mm/s, so one outside that range may be further off."], "caution": "Some of these results are doubtful; see the notes after them.", "structure": {"cell": {"a": 4.429, "c": 10.729}, "sites": [["Sr", "2g", 0, 0.5, 0.2474], ["Au", "1a", 0, 0, 0], ["Au", "2g", 0, 0.5, 0.6292], ["Zn", "1b", 0.5, 0.5, 0], ["Al", "1c", 0.5, 0.5, 0.5], ["Al", "1d", 0, 0, 0.5], ["Al", "2g", 0, 0.5, 0.8709]], "relaxed_in": "r²SCAN", "starting_structure": "a calculated one from the Alexandria database"}, "values": {"sites": {"Au1": {"isomer_shift_mm_per_s": null, "quadrupole_splitting_mm_per_s": -0.32}, "Au2": {"isomer_shift_mm_per_s": null, "quadrupole_splitting_mm_per_s": -0.08, "Vzz_1e21_V_per_m2": -0.78, "asymmetry": 0.12, "Vzz_axis": "at right angles to c"}}}, "ground_state": {"method": "r²SCAN", "program": "dft", "energy_above_hull_meV_per_atom": 0, "magnetic_order": "none"}, "notes_on_the_results": {"notes": ["The parameters are for atoms at rest. Velocities are for the γ ray of 77.3 keV. The splitting has the sign of eQVzz, for the ground level's tabulated quadrupole moment Q of +547 mb (Stone, IAEA, INDC(NDS)-0833, 2021). A site's number counts its element's sites in the structure's order.", "At Au1 the isomer shift comes out as +4.50 mm/s.", "At Au1, a coarser mesh of k-points changes the quadrupole splitting by 0.09 mm/s.", "So its gradient, in 10²¹ V/m², isn't given as a value: Vzz = −3.00 along c and η = 0.", "At Au2 the isomer shift comes out as +5.64 mm/s.", "At Au2, a coarser mesh of k-points changes the quadrupole splitting by 0.01 mm/s.", "By Löwdin's projections in the DFT code, Au1's d orbitals hold 9.61 electrons, and dxy + dx²−y² − (dxz + dyz)/2 − dz² is +0.01, with z along the axis of Vzz; Au2's d orbitals hold 9.56 electrons, and dxy + dx²−y² − (dxz + dyz)/2 − dz² is 0.00, with z along the axis of Vzz. These counts move charge from anions to cations, so they compare only between sites with like neighbours, and to about 0.03 electron. A positive imbalance makes Vzz more positive, but uneven p orbitals, which aren't counted, often outweigh it.", "The isomer shift is against a source in Pt, from the density at the nucleus by a straight line that is fitted to the measured shifts of 12 sites. It misses those by nearly a fifth of their range, so the shift isn't given as a value."]}, "run_times": {"this_property": ["r²SCAN single point with electric field gradients (10 atoms, 1,960 k-points): 2.5 min on 4 vCPUs (Intel Xeon).", "r²SCAN single point with electric field gradients on a coarser k-mesh as a check (10 atoms, 864 k-points): 36 s on 4 vCPUs (Intel Xeon).", "r²SCAN single point (10 atoms, 432 k-points): 35 s on 4 vCPUs (AMD EPYC).", "Together these used 15 vCPU-minutes."]}}